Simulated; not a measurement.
{"step": "RuO(Cp)* → Ru(Cp)* + O*", "abbreviations": {"Cp": "cyclopentadienyl, C5H5"}, "face": "Ru(10-11)", "about": "Part of a network of reactions for the thermal atomic layer deposition of Ru on itself. The slab was cut from the crystal at rev-vdW-DF2's lattice (a = 2.711, c = 4.276 Å), and is 6.5 Å thick, with its lowest 50% of atoms held. In rev-vdW-DF2 its surface energy is 10% above that of the lowest face that was tried, (0001). In rev-vdW-DF2's tests of this slab with Cl, CO and an adatom, a finer k-mesh than the energies' moved an energy of adsorption by up to 0.02 eV (1.0%), a wider cell (where the site was the same) by 0.008 eV (0.4%), and more held layers by 0.09 eV (4.8%), where the percentages are of those energies' mean size.", "method": "Plane-wave PAW DFT in our DFT code. rev-vdW-DF2 made the structures and vibrations, from starts that learned potentials proposed, and r²SCAN+rVV10, optB88-vdW and RPBE are single points on those structures. optB88-vdW is close kin to rev-vdW-DF2, so their agreement shows little, and RPBE has no dispersion, so it binds large fragments too weakly. A star marks what is adsorbed. Each fragment is alone in its cell on a clean face, where a film that grows is crowded and rough. Energies are electronic, with no zero-point energy unless they say so. The slab is Ru56, with its lowest 28 atoms held, in a cell of 0.93 nm² by 25 Å, with a dipole correction. Its k-mesh is 2×2 shifted for structures and 3×3 for energies, which are extrapolated from a Gaussian smearing of 0.2 eV. Each energy had a search for lower electronic states. rev-vdW-DF2's also tested for a magnet, and the other methods have spin only where it found one. Wavenumbers are with the slab held still, so by the reduced mass the stretch of a bond to one of its atoms is too low, by up to about half where that atom is much the lighter. Reactants and products are each at their lowest found, and apart, from runs that aren't among those timed here. Atoms count as bonded within 1.22 times the sum of their covalent radii plus 0.1 Å, and hollows of different stacking aren't told apart.", "search": "The learned potential PET-MAD began 18 scans and 40 guesses with the bonds half made, and refined the lowest, which it also tried at 24 other places. Another learned potential climbed from 32 copies of the lowest tops. DFT tried 4 of the lowest paths, and a lower one may exist. Moves between sites and conformers are taken to be faster than the step. One calculator jumped between all these structures, which is the likely cause of any warning on its trajectory's energy.", "known_errors": ["Against 15 barriers of small molecules on Ru, Rh, Ir and NiAl, derived from measurements (three are those of functionals that match molecular beams, one of them RPBE), the mean absolute error was 0.41 eV (46% of the mean size) in rev-vdW-DF2, 0.50 (55%) in r²SCAN+rVV10, 0.35 (39%) in optB88-vdW and 0.16 (18%) in RPBE. On average rev-vdW-DF2 put the 7 from the gas 0.56 eV (77%) too low, the 5 splittings on the surface 0.29 eV (31%) too low and the 3 recombinations 0.28 eV (22%) too high. In rev-vdW-DF2, 29 differences between them of over 0.2 eV (0.87 on average) were 58% off, and 86% had the right sign. So rev-vdW-DF2 missed our pass mark (0.2 eV and 25%, with differences under 50% off and 85% right in sign). RPBE met it. Trends between faces are barely tested. No measured case had a halogen, a precursor or a large ligand, or was on Mo or a silicide.", "In all 26 whole reactions that were checked against tabulated enthalpies (of metal halides, carbonyls and RuO₄), all four methods put the way from the gaseous precursor to the film too far uphill, by a mean 1.6 to 1.9 eV a molecule (47% to 57% of the mean size). Their spread doesn't show this error, and how it's shared among the steps is unknown.", "A random 162 steps were searched again on PET-MAD alone, about three times as hard and from another seed. In rev-vdW-DF2 its top was over 0.1 eV lower (about 14% of a typical barrier) in 24, and that much higher in 11. Only 10 of the lower ones were converged saddles that lead to the products, and those were at most 0.5 eV lower.", "As a test of the program alone, VASP made r²SCAN+rVV10 single points on the same structures for 1099 steps of smaller fragments without spin. Its barriers differed from our DFT code's by a mean 0.004 eV (0.6% of their mean size), and by at most 0.03."], "outcome": "The top is a saddle that was converged on DFT's forces, with a negative curvature along its mode. DFT relaxations from its two sides gave the structures before and after it. Those could stop at 0.05 eV/Å, so either may be a shelf and no true minimum.", "top_above_the_reactants_eV": {"rev-vdW-DF2": 0.28, "r²SCAN+rVV10": 0.37, "optB88-vdW": 0.17, "RPBE": -0.33, "range": "0.70 eV, 243% of their mean size (0.20 eV without RPBE)"}, "reaction_energy_eV": {"rev-vdW-DF2": -0.42, "r²SCAN+rVV10": -0.37, "optB88-vdW": -0.52, "RPBE": -1.11, "range": "0.74 eV, 122% of their mean size (0.15 eV without RPBE)", "signs": "agree"}, "rates": {"about": "By transition-state theory, at kT/h over the highest in free energy of the top and the two sides, with no tunnelling, diffusion or count of equivalent paths. Where two fragments meet, a constant is per site, and is to be multiplied by both coverages. The adsorbate's atoms vibrate harmonically on a rigid slab, with imaginary modes and those under 50 cm⁻¹ raised to that, which understates the entropy of what is loosely bound.", "°C": [200, 300, 400], "forward": {"rev-vdW-DF2_zero_point_change_to_the_top_eV": 0.09, "rev-vdW-DF2_prefactor_over_the_top_at_300_°C_per_s": "5.5e+13", "log10_rate_constant_per_s": {"rev-vdW-DF2": [9.8, 10.5, 11.0], "r²SCAN+rVV10": [8.8, 9.7, 10.3], "optB88-vdW": [10.9, 11.4, 11.8], "RPBE": [13.0, 13.1, 13.1], "range": [4.2, 3.4, 2.8], "range_without_RPBE": [2.1, 1.7, 1.5]}}, "backward": {"rev-vdW-DF2_zero_point_change_to_the_top_eV": -0.02, "rev-vdW-DF2_prefactor_over_the_top_at_300_°C_per_s": "2.3e+12", "log10_rate_constant_per_s": {"rev-vdW-DF2": [5.1, 6.4, 7.3], "r²SCAN+rVV10": [4.7, 6.1, 7.0], "optB88-vdW": [5.2, 6.5, 7.4], "RPBE": [1.0, 2.9, 4.3], "range": [4.2, 3.6, 3.1], "range_without_RPBE": [0.5, 0.4, 0.4]}}}, "in_rev-vdW-DF2": {"apart": {"RuO(Cp)*": "Ru to 3 Ru; C to 1 Ru (×3); C to 2 Ru; O to 2 Ru", "Ru(Cp)*": "Ru to 4 Ru", "O*": "O to 3 Ru"}, "along_the_path": {"before": {"eV_against_the_top_on_the_structures_mesh": -0.13, "parting_Ru1–O12_Å": 2.07, "bonded": "Ru to 4 Ru; O to 3 Ru"}, "top": {"eV_against_the_top_on_the_structures_mesh": 0.0, "parting_Ru1–O12_Å": 2.47, "bonded": "Ru to 4 Ru; O to 3 Ru"}, "after": {"eV_against_the_top_on_the_structures_mesh": -0.22, "parting_Ru1–O12_Å": 3.08, "bonded": "Ru to 4 Ru; O to 3 Ru"}}, "at_the_top": {"bonds_to_the_slab_Å": {"Ru1–Ru(s)": [2.57, 2.58, 2.61, 2.62], "O12–Ru(s)": [2.05, 2.05, 2.06]}, "own_bonds_Å": {"Ru1–C2": 2.26, "Ru1–C4": 2.24, "C2–C4": 1.43, "Ru1–C6": 2.23, "C4–C6": 1.44, "Ru1–C8": 2.26, "C6–C8": 1.44, "Ru1–C10": 2.27, "C2–C10": 1.43, "C8–C10": 1.42}, "bader_charge_e": -0.59, "bader_charges_e": {"Ru1": 0.38, "C2": -0.09, "C4": -0.09, "C6": -0.1, "C8": -0.09, "C10": -0.09, "O12": -0.86}, "work_function_eV": {"clean": 5.2, "with_it": 4.36}, "d_band_centre_of_the_bonded_atoms_when_clean_eV": -1.38, "largest_move_of_a_slab_atom_Å": 0.12, "wavenumbers_cm-1": "130i 45 59 73 119 144 211 301 311 317 323 493 551 560 781 796 803 806 812 871 877 986 994 1040 1043 1100 1242 1330 1338 1397 1406 3109 3137 3144 3152 3158", "structure_Å": "Ru1 0.00 0.00 1.65; C2 -0.50 -0.42 3.81; H3 -1.48 -0.82 4.08; C4 0.65 -1.17 3.45; H5 0.74 -2.26 3.43; C6 1.69 -0.24 3.10; H7 2.70 -0.50 2.80; C8 1.17 1.09 3.26; H9 1.70 2.01 3.07; C10 -0.19 0.97 3.69; H11 -0.87 1.80 3.86; O12 -2.44 0.00 1.32; Ru(s) 1.06 1.36 -0.25; Ru(s) 1.06 -1.37 -0.25; Ru(s) -1.57 1.40 0.10; Ru(s) -1.57 -1.41 0.11; Ru(s) -3.77 0.00 -0.26"}}, "notes": ["In RPBE the top lies below the reactants or the products, so the barrier is only the rise to the higher of those."], "notes_on_the_results": {"doubts": ["RuO(Cp)* has a ring that lies on the slab, and holds its Ru by only one carbon, so it's well on the way to splitting."]}, "run_times": ["a search for a fragment's poses with the learned potential PET-MAD (68 atoms): 448 s on 16 vCPUs (AMD EPYC).", "a search for a step's saddles with the learned potential PET-MAD (68 atoms): 465 s on 16 vCPUs (Intel Xeon).", "rev-vdW-DF2 search for a saddle and its ends in our DFT code, with the learned potential PET-MAD choosing the steps, 2 runs (68 atoms): 274 to 1,974 s each on 16 vCPUs (AMD EPYC, Intel Xeon).", "rev-vdW-DF2 relaxation of a slab in our DFT code (56 atoms): 27 s on 16 vCPUs (AMD EPYC).", "rev-vdW-DF2 single point on a slab in our DFT code, with a search for lower electronic states, 3 runs (56 to 68 atoms): 19 to 386 s each on 16 vCPUs (AMD EPYC, Intel Xeon).", "r²SCAN+rVV10 single point on a slab in our DFT code, with a search for lower electronic states, 2 runs (56 to 68 atoms): 107 to 285 s each on 16 vCPUs (AMD EPYC).", "optB88-vdW single point on a slab in our DFT code, with a search for lower electronic states, 2 runs (56 to 68 atoms): 68 to 95 s each on 16 vCPUs (Intel Xeon).", "RPBE single point on a slab in our DFT code, with a search for lower electronic states, 2 runs (56 to 68 atoms): 29 to 72 s each on 16 vCPUs (AMD EPYC, Intel Xeon).", "searches for saddles and their ends with a learned potential, and not DFT (68 atoms): 13 s on one shared H100.", "rev-vdW-DF2 force constants of an adsorbate by finite differences in our DFT code, 2 runs (68 atoms): 487 to 525 s each on 16 vCPUs (AMD EPYC)."]}